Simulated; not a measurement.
{"formula": "KAlGe3O8", "space_group": "Cm", "property": "electric field gradients and quadrupole couplings", "method": {"name": "r²SCAN", "program": "dft", "known_error": "In our tests on 74 crystals, 83 quadrupole couplings of various elements lay typically 10% from the measured ones, and within 25% four times in five, though small ones can be far off."}, "notes": ["The gradients are for atoms at rest. Vzz is the tensor's principal value of largest size. A coupling is the size of eQVzz/h, for the isotope's tabulated quadrupole moment Q (Stone, IAEA, INDC(NDS)-0833, 2021). A site's number counts its element's sites in the structure's order.", "The remaining notes are on the crystal's structure and ground state.", "The gap in r²SCAN is typically 20 to 30% too narrow, by our tests."], "caution": "Some of these results are doubtful; see the notes after them.", "values": {"sites": {"K": {"Vzz_1e21_V_per_m2": 3.09, "asymmetry": 0.46, "isotope": "39K", "quadrupole_coupling_size_MHz": 4.5, "highest_NQR_line_MHz": 2.33}, "Al": {"Vzz_1e21_V_per_m2": 1.0, "asymmetry": 0.92, "Vzz_axis": "towards a neighbouring O", "isotope": "27Al", "quadrupole_coupling_size_MHz": 3.56, "highest_NQR_line_MHz": 0.953}, "Ge1": {"Vzz_1e21_V_per_m2": 2.33, "asymmetry": 0.91, "isotope": "73Ge", "quadrupole_coupling_size_MHz": 11.0, "highest_NQR_line_MHz": 1.71}, "Ge2": {"Vzz_1e21_V_per_m2": -5.05, "asymmetry": 0.64, "isotope": "73Ge", "quadrupole_coupling_size_MHz": 23.9, "highest_NQR_line_MHz": 3.85}, "Ge3": {"Vzz_1e21_V_per_m2": 3.48, "asymmetry": 0.38, "isotope": "73Ge", "quadrupole_coupling_size_MHz": 16.5, "highest_NQR_line_MHz": 2.72}, "O1": {"Vzz_1e21_V_per_m2": -12.3, "asymmetry": 0.1, "isotope": "17O", "quadrupole_coupling_size_MHz": 7.63, "highest_NQR_line_MHz": 2.28}, "O2": {"Vzz_1e21_V_per_m2": -5.23, "asymmetry": 0.04, "isotope": "17O", "quadrupole_coupling_size_MHz": 3.24, "highest_NQR_line_MHz": 0.972}, "O3": {"Vzz_1e21_V_per_m2": -12.1, "asymmetry": 0.23, "isotope": "17O", "quadrupole_coupling_size_MHz": 7.48, "highest_NQR_line_MHz": 2.22}, "O4": {"Vzz_1e21_V_per_m2": -6.36, "asymmetry": 0.77, "isotope": "17O", "quadrupole_coupling_size_MHz": 3.94, "highest_NQR_line_MHz": 1.08}, "O5": {"Vzz_1e21_V_per_m2": 5.93, "asymmetry": 0.48, "isotope": "17O", "quadrupole_coupling_size_MHz": 3.67, "highest_NQR_line_MHz": 1.06}, "O6": {"Vzz_1e21_V_per_m2": 8.41, "asymmetry": 0.87, "isotope": "17O", "quadrupole_coupling_size_MHz": 5.2, "highest_NQR_line_MHz": 1.41}, "O7": {"Vzz_1e21_V_per_m2": -5.58, "asymmetry": 0.08, "isotope": "17O", "quadrupole_coupling_size_MHz": 3.45, "highest_NQR_line_MHz": 1.03}, "O8": {"Vzz_1e21_V_per_m2": -10.5, "asymmetry": 0.53, "isotope": "17O", "quadrupole_coupling_size_MHz": 6.49, "highest_NQR_line_MHz": 1.86}}}, "structure": {"cell": {"a": 13.632, "b": 2.877, "c": 9.69, "beta": 134.52}, "sites": [["K", "2a", 0, 0, 0], ["Al", "2a", 0.1474, 0, 0.8161], ["Ge", "2a", 0.3331, 0, 0.4878], ["Ge", "2a", 0.6605, 0, 0.5206], ["Ge", "2a", 0.8413, 0, 0.1739], ["O", "2a", 0.0369, 0, 0.3772], ["O", "2a", 0.2941, 0, 0.6443], ["O", "2a", 0.3316, 0, 0.2943], ["O", "2a", 0.3481, 0, 0.0536], ["O", "2a", 0.6526, 0, 0.9534], ["O", "2a", 0.6616, 0, 0.707], ["O", "2a", 0.6981, 0, 0.3583], ["O", "2a", 0.954, 0, 0.6228]], "relaxed_in": "r²SCAN", "starting_structure": "a guess, made by putting other elements into another crystal's structure, and relaxing or resizing it with learned potentials"}, "ground_state": {"method": "r²SCAN", "program": "dft", "energy_above_hull_meV_per_atom": 0, "magnetic_order": "none"}, "notes_on_the_results": {"notes": ["By Löwdin's projections, Al's p orbital along the axis of Vzz holds 0.43 electrons, and the two across it 0.42 each on average. These counts move charge from anions to cations, so they compare only between sites with like neighbours, and to about 0.03 electron. In our tests an imbalance of under 0.2 electron followed the gradient poorly.", "Where the asymmetry is near 1, Vzz's sign and axis say little."]}, "run_times": {"this_property": ["r²SCAN single point with electric field gradients (13 atoms, 324 k-points): 19 s on 4 vCPUs (AMD EPYC).", "r²SCAN single point (13 atoms, 324 k-points): 37 s on 4 vCPUs (Intel Xeon).", "Together these used 3.7 vCPU-minutes."]}}